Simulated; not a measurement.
{"formula": "BaLaAuSe3", "space_group": "Cmcm", "property": "relaxed structure and formation energy", "method": {"name": "r²SCAN+rVV10", "program": "dft", "known_error": "On compounds with a large volume per atom in our tests, it missed measured formation enthalpies by 0.06 eV per atom and volumes by 1.7% on average. Its competing phases and elements may have used one too. Put on one zero, their energies agreed within 0.13 meV per atom in nine of ten, but about one magnetic run in fifty ended in another state."}, "notes": ["A learned potential took the relaxation's first steps, and DFT finished it. No distortion of lower symmetry was looked for, except any that an order of spins or orbitals brings, so the crystal may be unstable against one.", "The values with spin–orbit coupling rest on a further run, with no atom moved. All the others leave it out.", "The hull is built from a list of measured and predicted phases of these elements, in the same method. Most of those were relaxed by a learned potential and then loosely by DFT, which in a few left the potential's cell as it was.", "In our tests the cohesive energies of 22 transition metals missed by 0.4 eV per atom on average, and a compound carries its elements' errors in proportion.", "A label such as Se1 counts that element's sites, in the structure's order.", "The formation energy is relative to bcc Ba, double hcp La, fcc Au and trigonal Se.", "Our list of phases has no other structure of this formula, so none was compared.", "The gap in r²SCAN+rVV10 is typically 20 to 30% too narrow, by our tests."], "values": {"formation_energy_eV_per_atom": -1.811, "energy_above_hull_meV_per_atom": 9, "cohesive_energy_eV_per_atom": 4.87, "band_gap_eV": 1.73, "gap_is_direct": false, "least_direct_gap_eV": 1.76, "density_g_per_cm3": 6.97, "volume_Å3_per_atom": 28.2, "magnetic_order": "none", "formation_energy_with_spin_orbit_eV_per_atom": -1.808, "band_gap_with_spin_orbit_eV": 1.68, "least_direct_gap_with_spin_orbit_eV": 1.69, "dimensions_of_bonding": 3, "is_polar": false, "nearest_neighbours_Å": {"Au–Se": 2.61, "La–Se": 2.99, "Ba–Se": 3.23}, "neighbours": {"Ba": "8 Se (2 at 3.23, 4 at 3.37 and 2 at 3.74 Å) and 2 Au at 3.75 Å", "La": "6 Se (2 at 2.99 and 4 at 3.04 Å) and 4 Au at 3.54 Å [LaSe₆ octahedron, angles 87 to 93°]", "Au": "4 Se (2 at 2.61 and 2 at 2.70 Å) and 4 La at 3.54 Å [AuSe₄ tetrahedron]", "Se1": "2 Au at 2.70 Å (107° apart), 2 La at 2.99 Å and 2 Ba at 3.23 Å", "Se2": "1 Au at 2.61 Å, 2 La at 3.04 Å and 3 Ba (2 at 3.37 and 1 at 3.74 Å)"}, "lowest_mixture_of_other_formulas": [{"formula": "LaSe2", "space_group": "P2_1/c", "share_of_atoms": 0.5, "formation_energy_eV_per_atom": -2.043, "structure_is_from": "the Materials Project"}, {"formula": "BaSe", "space_group": "Fm-3m", "share_of_atoms": 0.333, "formation_energy_eV_per_atom": -2.395, "structure_is_from": "the Materials Project"}, {"formula": "Au", "share_of_atoms": 0.167}], "energy_above_that_mixture_meV_per_atom": 9}, "structure": {"cell": {"a": 4.333, "b": 14.15, "c": 11.041}, "sites": [["Ba", "4c", 0, 0.2496, 0.25], ["La", "4a", 0, 0, 0], ["Au", "4c", 0, 0.5336, 0.25], ["Se", "4c", 0, 0.9194, 0.25], ["Se", "8f", 0, 0.3569, 0.5598]], "relaxed_in": "r²SCAN+rVV10", "before_relaxation": {"source": "a calculated one from the Open Quantum Materials Database", "space_group": "Cmcm", "cell": {"a": 4.357, "b": 14.338, "c": 11.09}, "sites": [["Ba", "4c", 0, 0.2493, 0.25], ["La", "4a", 0, 0, 0], ["Au", "4c", 0, 0.5336, 0.25], ["Se", "4c", 0, 0.9192, 0.25], ["Se", "8f", 0, 0.3579, 0.5589]]}}, "notes_on_the_results": {"notes": ["Through its 8 Se, Ba shares faces with 2 Ba, edges with 4 Ba, 6 La and 3 Au, and corners with 4 La and 4 Au. Through its 6 Se, La shares edges with 6 Ba, 2 La and 4 Au, and corners with 4 Ba and 2 La (La–Se–La 135°). Through its 4 Se, Au shares edges with 3 Ba and 4 La, and corners with 4 Ba and 2 Au (Au–Se–Au 107°).", "The relaxed crystal is itself among the listed phases, one built by analogy with a form of BaGdAuSe₃.", "No moments survive from a start with parallel spins.", "The band gap is indirect, from Γ to a point near k = (0, 0.83, 0). The least direct gap lies at Γ. Here k is in the reciprocal axes of the conventional cell."]}, "run_times": {"relaxation_and_ground_state": ["The learned potential PET-MAD, first guess at the structure, which DFT may not use (12 atoms): 14 s on 4 vCPUs (Intel Xeon).", "r²SCAN+rVV10 single point, 3 runs (12 atoms): from 10 s (24 k-points) to 22 s (108 k-points) on 4 vCPUs (AMD EPYC), summing to 51 s.", "r²SCAN+rVV10 relaxation (12 atoms, 24 k-points, 5 steps): 20 s on 4 vCPUs (AMD EPYC).", "r²SCAN+rVV10 single point with band energies (12 atoms, 24 k-points, bands at 53 k-points): 13 s on 16 vCPUs (AMD EPYC).", "r²SCAN+rVV10 single point with band energies, 2 runs (12 atoms, 24 k-points, bands at 8 k-points): 12 to 13 s each on 4 vCPUs (AMD EPYC).", "r²SCAN+rVV10+SOC single point with band energies (12 atoms, 24 k-points, bands at 10 k-points): 15 s on 16 vCPUs (AMD EPYC).", "Together these used 15 vCPU-minutes."]}}